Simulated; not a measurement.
{"formula": "S", "space_group": "R-3", "property": "sound speeds, the Debye temperature, and rough estimates of the thermal conductivity", "method": {"name": "Christoffel's equation for sound, starting from the crystal as relaxed in BEEF-vdW", "program": "VASP 6.6.1", "run_in": "BEEF-vdW", "by_quantity": ["Debye temperature, longitudinal speed of sound, transverse speed of sound: BEEF-vdW, from the elastic constants"], "in_general": "The elastic constants, from strained cells in the ground state's own method, give the speeds and the Debye temperature. Cahill's model gives the conductivity of a glass, and Slack's formula a rough one for the crystal, with no scattering calculated and the anharmonicity guessed from Poisson's ratio. In our test on 51 measured crystals, with r²SCAN's elastic constants, Slack's was typically off by a factor of 2.6, either way. The ground state's own program gives the stresses. Our own scripts fit the elastic constants to them, and apply the published formulas.", "caveats": ["Its strongest bonds join up in one direction at most, so the forces between its chains, molecules, ions or lone atoms set most of its speeds. Vibrations, which are left out, would soften those forces. Cahill's model counts every atom, and so can be too high for a crystal of stiff molecules."]}, "notes": ["Its strongest bonds join up in one direction at most, so the forces between its chains, molecules, ions or lone atoms set most of its speeds. Vibrations, which are left out, would soften those forces. Cahill's model counts every atom, and so can be too high for a crystal of stiff molecules."], "structure": {"cell": {"a": 11.42, "c": 4.742}, "sites": [["S", "18f", 0.0403, 0.1808, 0.094]], "relaxed_in": "BEEF-vdW", "starting_structure": "a measured one from the Crystallography Open Database"}, "values": {"longitudinal_sound_speed_of_a_polycrystal_in_km/s": 2.28, "shear_sound_speed_of_a_polycrystal_in_km/s": 1.27, "Debye_mean_of_the_sound_speeds_in_km/s": 1.38, "highest_sound_speed_in_any_direction_in_km/s": 2.61, "lowest_sound_speed_in_any_direction_in_km/s": 0.98, "acoustic_impedance_of_a_polycrystal_in_MRayl": 4.1, "Debye_temperature_from_the_elastic_constants_in_K": 133, "least_lattice_thermal_conductivity_at_300_K_by_Cahill's_model_in_W/(m_K)": 0.28, "lattice_thermal_conductivity_at_300_K_by_Slack's_formula_in_W/(m_K)": 0.3}, "notes_on_the_results": {"notes": ["Sound, from the elastic constants by VASP's BEEF-vdW: in a polycrystal 2.28 km/s lengthwise and 1.27 in shear, from a bulk modulus of 5.5 GPa, a shear modulus of 2.9 GPa and a density of 1.79 g/cm³. Its acoustic impedance is 4.1 MRayl.", "The three waves' speeds in km/s are 2.52, 1.50 and 1.13 along a; 2.11, 1.20 and 1.20 along c. Over all directions they range from 0.98 to 2.61.", "Debye temperature: 133 K, from a mean speed of 1.38 km/s, which is over the single crystal's directions and weights the slowest waves most.", "Cahill's model gives 0.28 W/(m K) at 300 K for the conductivity that its lattice would have as a glass, which is roughly the least that it could have.", "Slack's formula gives 0.28 W/(m K) at 300 K, for 6 atoms in the primitive cell and a Grüneisen parameter of 1.64, which is only guessed from Poisson's ratio, 0.28. No scattering of phonons was calculated."]}, "run_times": {"this_calculation": ["The learned potential PET-OMat, finite-difference Hessian to precondition DFT's relaxation, 5 runs (6 atoms): 11 to 12 s each on 4 vCPUs (Intel Xeon), summing to 59 s.", "VASP, BEEF-vdW relaxation in a fixed cell for the elastic constants, 5 runs (6 atoms, 112 k-points): from 33 s (1 step) to 3.1 min (3 steps) on 16 vCPUs, summing to 9.7 min.", "Together these used 2.6 vCPU-hours."]}}